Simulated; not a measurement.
{"formula": "Ba2Y3Si2O8F5", "space_group": "Pba2", "property": "spontaneous polarisation and its reversal", "method": {"name": "r²SCAN, by the Berry phase along a path from a relaxed non-polar structure, at 0 K", "program": "The DFT code, with our own scripts for that structure, the path, the branch and the barrier", "known_error": "The error of these figures isn't known, since our tests against measurement counted no such run."}, "notes": ["References were sought only in the crystal's primitive cell. An antipolar order that needs a larger cell wasn't tried, and could lie far lower, even below the crystal.", "The search can miss a real ferroelectric, as in our tests it did NaNO₂, which reverses by turning its groups.", "The remaining notes are on the crystal's structure and ground state.", "The gap in r²SCAN is typically 20 to 30% too narrow, by our tests."], "caution": "Some of these results are doubtful; see the notes after them.", "values": {"spontaneous_polarisation_μC_per_cm2": null, "switching_barrier_upper_bound_meV_per_atom": null, "polar_well_depth_upper_bound_meV_per_atom": null, "ideal_switching_field_upper_bound_MV_per_cm": null}, "structure": {"cell": {"a": 8.874, "b": 12.647, "c": 5.095}, "sites": [["Ba", "4c", 0.1414, 0.2945, 0], ["Y", "2a", 0, 0, 0.0042], ["Y", "4c", 0.1781, 0.5609, 0.444], ["Si", "4c", 0.0766, 0.8429, 0.4386], ["O", "4c", 0.0825, 0.8581, 0.7536], ["O", "4c", 0.0885, 0.1264, 0.3176], ["O", "4c", 0.1222, 0.7259, 0.3339], ["O", "4c", 0.1873, 0.9259, 0.2804], ["F", "2b", 0, 0.5, 0.1551], ["F", "4c", 0.0622, 0.4102, 0.6093], ["F", "4c", 0.2273, 0.0779, 0.8436]], "relaxed_in": "r²SCAN", "starting_structure": "a measured one from the Crystallography Open Database"}, "ground_state": {"method": "r²SCAN", "program": "dft", "energy_above_hull_meV_per_atom": 3, "magnetic_order": "none"}, "notes_on_the_results": {"notes": ["This run failed a check, so its figures are only in these notes, as calculated, and aren't given as values. The route that was found is so long and so high that it says little of the crystal's own polarisation.", "The polarisation came out as 54.9 μC/cm², along +c. The polarisation is the change from the reference, a non-polar structure halfway to the reversed crystal, on the one branch that the Berry phase follows over 12 points of a path from there to the crystal, which are interpolated and not relaxed. It is the charge that this route carries, and one that moves other atoms, or turns whole molecules, can give another size or the opposite sign.", "Relaxed with its symmetry held, the reference has space group P2/c, and came out 609 meV per atom above the crystal.", "With its own axes and origin, it has a = 3.784 Å, b = 15.717 Å, c = 9.727 Å and beta = 90.86°, with Ba at 2a (0, 0, 0), Ba at 2e (0, 0.3936, 0.25), Y at 2f (0.5, 0.1488, 0.25), Y at 4g (0.3758, 0.2819, 0.5869), Si at 2b (0.5, 0.5, 0), Si at 2f (0.5, 0.9061, 0.25), O at 2c (0, 0.5, 0), O at 2e (0, 0.9183, 0.25), O at 2f (0.5, 0.0154, 0.25), O at 2f (0.5, 0.634, 0.25), O at 4g (0.4926, 0.4052, 0.4399), O at 4g (0.4963, 0.1473, 0.6018), F at 2e (0, 0.7464, 0.25), F at 4g (0.0271, 0.1461, 0.378) and F at 4g (0.3845, 0.2635, 0.1227).", "From the reference to the crystal, the crystal's sites move along the polarisation by Ba +0.96, Y1 −0.94, Y2 +0.36, Si +0.64, O1 −0.30, O2 +0.04, O3 +0.09, O4 −0.15, F1 −0.21, F2 +0.01 and F3 +0.09 Å, measured from the mean of the F atoms. The largest shift in any direction is 1.98 Å, of F.", "Barrier to reversal: at most 701 meV per atom, at 60% of the way from the crystal to the reference. The points between the two are interpolated and not relaxed, so the hump may be far smaller or absent on a better path, and another route could be easier. Without the hump, the barrier would be the reference's own height.", "Ideal switching field: at most 545 MV/cm, from the path's steepest slope of the energy against the polarisation, with the whole crystal turning over at once. Real crystals switch at far lower fields, by moving the walls between domains, if they don't break down first.", "The path has a gap at every point that was calculated, and the reference's is 0.70 eV.", "The search found only far references, which take a large shear, or a shift of over 1.2 Å for some atom or 0.56 Å as a root mean square. A real crystal may well not switch by so long a route.", "A path with a barrier of over 300 meV per atom doesn't show that a field could reverse the crystal."]}, "run_times": {"this_property": ["r²SCAN relaxation, 2 runs (40 atoms): 19 s (32 k-points, 2 steps) and 76 s (24 k-points, 17 steps) on 16 vCPUs (Intel Xeon).", "r²SCAN single point (40 atoms, 72 k-points): 48 s on 16 vCPUs (Intel Xeon).", "r²SCAN single point with band energies, 2 runs (40 atoms, 48 k-points): 18 s (bands at 27 k-points) and 1.8 min (bands at 108 k-points) on 16 vCPUs.", "r²SCAN single point with Berry-phase polarisation, 12 runs (40 atoms, 42 k-points): 17 to 60 s each on 16 vCPUs, summing to 7.8 min.", "Together these used 3.3 vCPU-hours."]}}